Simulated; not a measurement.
{"formula": "Mn2ZrSnO6", "space_group": "R3", "property": "Mössbauer parameters", "of": {"nucleus": "119Sn"}, "method": {"name": "r²SCAN", "program": "dft", "known_error": "In our tests its isomer shifts missed 27 measured ones by 0.12 mm/s on average, and its splittings were typically a quarter off, and too large for tin(II)."}, "notes": ["The parameters are for atoms at rest. Velocities are for the γ ray of 23.87 keV. They are calculated without the U, on the structure and in the magnetic order that r²SCAN+U gave. The splitting has the sign of eQVzz, for the excited level's tabulated quadrupole moment Q of −132 mb (Stone, IAEA, INDC(NDS)-0833, 2021).", "The hyperfine field rests on the calculated magnetic order, leaves out its orbital and dipolar parts, and isn't given as a value. At Sb in Pd₂MnSb it was 15% too large (Phys. Rev. C 13, OSTI 7362589).", "The isomer shift is against CaSnO₃ or SnO₂, from the density at the nucleus by a straight line that is fitted to the measured shifts of 27 sites. How well it ranks similar crystals hasn't been tested.", "Spin–orbit coupling is left out, which can move the gradients at and beside Sn. In our tests it moved some heavy elements' by next to nothing, and Bi's in Bi₂Se₃ by over half.", "The gradients are those of the magnetic state, whose order, uneven filling of the orbitals or slight distortion can give a site a gradient or an asymmetry that the structure's symmetry forbids.", "The remaining notes are on the crystal's structure and ground state.", "In our tests on oxides of divalent Mn or Ni, the gap in r²SCAN with a U was mostly too narrow, by up to 1.8 eV.", "r²SCAN+U can choose the wrong magnetic order, or give one to a crystal that really has none."], "structure": {"cell": {"a": 5.403, "c": 14.291}, "sites": [["Mn", "3a", 0, 0, 0], ["Mn", "3a", 0, 0, 0.4955], ["Zr", "3a", 0, 0, 0.2169], ["Sn", "3a", 0, 0, 0.7142], ["O", "9b", 0.0467, 0.3502, 0.7842], ["O", "9b", 0.0486, 0.6932, 0.286]], "relaxed_in": "r²SCAN+U (U = 1.7 eV on Mn)", "starting_structure": "a calculated one from the Alexandria database"}, "values": {"sites": {"Sn": {"isomer_shift_mm_per_s": 0.12, "quadrupole_splitting_mm_per_s": -0.13, "Vzz_1e21_V_per_m2": 1.53, "asymmetry": 0, "Vzz_axis": "along c", "contact_hyperfine_field_T": null}}}, "ground_state": {"method": "r²SCAN+U", "program": "dft", "energy_above_hull_meV_per_atom": 28, "magnetic_order": "ferrimagnetic"}, "notes_on_the_results": {"notes": ["At Sn the calculation gives a contact hyperfine field of size 6.0 T.", "By Löwdin's projections, Sn's valence shell holds 0.84 s and 1.53 p electrons, of which the p orbital along the axis of Vzz holds 0.51 electrons, and the two across it 0.51 each on average. These counts move charge from anions to cations, so they compare only between sites with like neighbours, and to about 0.03 electron. In our tests an imbalance of under 0.2 electron followed the gradient poorly. In a few test crystals an s electron was worth about +3.6 mm/s of shift, and a p electron −0.4.", "The remaining notes are on the crystal's structure and ground state.", "Its opposed Mn moments are equal, as in an antiferromagnet, and it counts as ferrimagnetic only because no symmetry relates their sites."]}, "run_times": {"this_property": ["r²SCAN single point, 2 runs (10 atoms, spin-polarised): 9 s (98 k-points) and 21 s (7×7×7 k-mesh) on 4 vCPUs (AMD EPYC).", "r²SCAN single point with electric field gradients (10 atoms, 7×7×7 k-mesh, spin-polarised): 43 s on 4 vCPUs (AMD EPYC).", "r²SCAN single point (10 atoms, 7×7×7 k-mesh, spin-polarised): 48 s on 4 vCPUs (AMD EPYC).", "Together these used 8.1 vCPU-minutes."]}}